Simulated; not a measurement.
{"conductor": "Rh (fcc)", "boundary": "Σ3 (111)[1-10] symmetric tilt boundary (the coherent twin)", "disorientation_deg": 60.0, "guest": "Ag", "series": ["The resistance that guests add to the Σ3 (111)[1-10] symmetric tilt boundary of Rh (fcc)", "The resistance that Ag adds to conductors' grain boundaries"], "method": "Landauer transmission at zero bias between two semi-infinite perfect crystals, from plane-wave PAW DFT in our DFT code, in r²SCAN, PBEsol and LAK (the meta-GGA of Lebeda, Aschebrock and Kümmel), all on one structure. The junction's potential comes from a slab of 69 atoms, with about 15 Å or more of each crystal, k-points that span 38 Å or more, a Gaussian smearing of 0.1 eV and no search for lower electronic states. Each crystal's potential comes from a bulk run of its own. The plane waves fade out smoothly around 450 eV in r²SCAN, 360 eV in PBEsol and 570 eV in LAK. The conductance per area, G, is averaged over the electrons' energies at 300 K, with the atoms at rest, and is summed over 757 inequivalent k-points in r²SCAN, which the program refined. With G₁ and G₂ the perfect crystals' ballistic conductances, the specific resistance is 1/G − (1/G₁ + 1/G₂)/2, a formula that takes the arriving electrons' directions to be randomised. 1 fΩ m² is 10⁻¹⁵ Ω m². Those sizes and methods are of the cell with 5.33 guests per nm². The clean boundary has the same cutoffs, in its own repeat.", "structure_found_by": "The clean boundary is flat, ordered and at 0 K. 3,485 trials on interatomic potentials, ranked by the learned potential PET-MAD, proposed its forms. r²SCAN relaxed the best in a periodic bicrystal, whose boundaries are about 13 Å apart, and this is the lowest that ended soundly, or the simplest that ties with it. It was then set between two perfect crystals at r²SCAN's lattice, which were held at the offset of that bicrystal's grains, and r²SCAN relaxed the 20 Å between them again, in a slab with about 7 Å or more of each. At 1.33 guests per nm², a learned potential proposed the guest's sites, r²SCAN relaxed 2 of them, and the lowest sound one was taken. Each denser cell starts from that site in a smaller repeat, with no new search, so it needn't be the lowest form at its coverage, and whether it would form wasn't calculated. Every cell was relaxed as a bicrystal with guests at one of its two boundaries, whose grains could part and slide, and then between perfect crystals as the clean one was. The guests are an ordered array, and not a random one. The dilute guest had no moment over 0.1 μB, so no cell has spin.", "tests": "On 15 ordered grain boundaries in 11 conductors, 25 Å of each crystal in the slab changed the resistance by at most 0.5%. Relaxing a region about 10 Å thicker around each of those boundaries changed its resistance by at most 2%. As a second code, SIESTA with TBtrans repeated 200 of our smaller ordered boundaries in PBEsol, on the same structures and by the same formula. Of those, 95 had a guest, and 183 were drawn at random. It gave no result on 2 more. Our DFT code's whole resistance differed from SIESTA's by a median 1.3%, and by at most 20%. In seven null tests, in which the guest was the host's own atom in a shaken supercell, the resistance came within 1.5% of the clean boundary's, and our margin for a real change is twice that. Without the refined run, what the guests add in the main method moved by a median 0.2% of the clean boundary's resistance, and by at most 3%, in 51 cells of 19 cases. A null test at copper's coherent twin was then 3.6% off, so without that run the margin is 7% at a boundary that reflects under a tenth.", "lab_check": "We found no usable measurement of what a known amount of an impurity adds to a boundary's resistance. On elemental metals' clean boundaries this method missed its lab check, as in earlier studies, since real polycrystals resisted up to several times as much.", "the_dilute_site": {"about": "In r²SCAN, PBEsol and RPBE, on r²SCAN's structures, scaled to each method's lattice, at a fixed length and at 0 K. A negative energy favours the boundary over the guest's lowest site in the bulk. In 20 tests, twice the area moved such an energy by about 0.04 eV on average (3 to 6% of the mean size), and by 0.2 eV at most. The lab check above isn't of these energies.", "sort": "in place of Rh", "distance_from_the_boundary's_plane_A": 0.0, "segregation_energy_eV": {"r²SCAN": -0.09, "PBEsol": -0.09, "RPBE": -0.08}}, "by_coverage": [{"guests_per_nm2": 1.33, "guests'_spacing_along_their_rows_and_between_those_A": [9.3, 8.1], "doubts": ["Some of these results are doubtful; see the notes after them."], "results": {"r²SCAN": {"specific_resistance_fOhm_m2": 0.131, "conductance_per_fOhm_m2": 1.718, "perfect_crystal's_ballistic_conductance_per_fOhm_m2": 2.21, "percent_of_channels_reflected": 22.4, "program's_estimate_of_the_k_sum's_error_in_the_conductance_percent": 0.5}, "PBEsol": {"specific_resistance_fOhm_m2": 0.132, "conductance_per_fOhm_m2": 1.704, "perfect_crystal's_ballistic_conductance_per_fOhm_m2": 2.2, "percent_of_channels_reflected": 22.5, "program's_estimate_of_the_k_sum's_error_in_the_conductance_percent": 0.7}, "LAK": {"specific_resistance_fOhm_m2": 0.126, "conductance_per_fOhm_m2": 1.745, "perfect_crystal's_ballistic_conductance_per_fOhm_m2": 2.24, "percent_of_channels_reflected": 22.1, "program's_estimate_of_the_k_sum's_error_in_the_conductance_percent": 0.8}}, "clean_boundary's_specific_resistance_fOhm_m2": {"r²SCAN": 0.0737, "PBEsol": 0.0779, "LAK": 0.0672}, "added_resistance_fOhm_m2": {"r²SCAN": 0.0568, "PBEsol": 0.0539, "LAK": 0.0592}, "added_as_percent_of_the_clean": {"r²SCAN": 77, "PBEsol": 69, "LAK": 88}, "agreement": "All 3 methods with a value have it raise the resistance, by 69% to 88%.", "in_r²SCAN": {"guest's_neighbours_within_1.25_times_its_shortest_bonds_A": {"Rh": [2.73, 2.73, 2.73, 2.73, 2.73, 2.73, 2.73, 2.73, 2.73, 2.73, 2.73, 2.73]}, "widening_over_the_clean_boundary_A": 0.02, "grains'_slide_from_the_start_A": 0.0, "largest_change_in_a_distance_under_3.5_A_from_the_start_A": 0.0, "guest's_Bader_charge_e": 0.05}, "notes_on_the_results": {"doubts": ["In r²SCAN and PBEsol and LAK this cell or the clean one lacks the second, refined self-consistent run, so their difference is less sure."]}}, {"guests_per_nm2": 3.2, "guests'_spacing_along_their_rows_and_between_those_A": [4.7, 6.7], "doubts": ["Some of these results are doubtful; see the notes after them."], "results": {"r²SCAN": {"specific_resistance_fOhm_m2": 0.197, "conductance_per_fOhm_m2": 1.54, "perfect_crystal's_ballistic_conductance_per_fOhm_m2": 2.21, "percent_of_channels_reflected": 30.4, "program's_estimate_of_the_k_sum's_error_in_the_conductance_percent": 0.7}, "PBEsol": {"specific_resistance_fOhm_m2": 0.198, "conductance_per_fOhm_m2": 1.532, "perfect_crystal's_ballistic_conductance_per_fOhm_m2": 2.2, "percent_of_channels_reflected": 30.4, "program's_estimate_of_the_k_sum's_error_in_the_conductance_percent": 0.6}, "LAK": {"specific_resistance_fOhm_m2": 0.196, "conductance_per_fOhm_m2": 1.555, "perfect_crystal's_ballistic_conductance_per_fOhm_m2": 2.24, "percent_of_channels_reflected": 30.5, "program's_estimate_of_the_k_sum's_error_in_the_conductance_percent": 0.8}}, "clean_boundary's_specific_resistance_fOhm_m2": {"r²SCAN": 0.0737, "PBEsol": 0.0779, "LAK": 0.0672}, "added_resistance_fOhm_m2": {"r²SCAN": 0.123, "PBEsol": 0.12, "LAK": 0.129}, "added_as_percent_of_the_clean": {"r²SCAN": 168, "PBEsol": 155, "LAK": 191}, "agreement": "All 3 methods with a value have it raise the resistance, by 155% to 191%.", "in_r²SCAN": {"guest's_neighbours_within_1.25_times_its_shortest_bonds_A": {"Rh": [2.7, 2.7, 2.7, 2.7, 2.73, 2.73, 2.74, 2.74, 2.74, 2.74, 2.75, 2.75]}, "widening_over_the_clean_boundary_A": 0.06, "grains'_slide_from_the_start_A": 0.0, "largest_change_in_a_distance_under_3.5_A_from_the_start_A": 0.05, "guest's_Bader_charge_e": 0.06}, "notes_on_the_results": {"doubts": ["In r²SCAN and PBEsol and LAK this cell or the clean one lacks the second, refined self-consistent run, so their difference is less sure."]}}, {"guests_per_nm2": 5.33, "guests'_spacing_along_their_rows_and_between_those_A": [4.7, 4.0], "doubts": ["Some of these results are doubtful; see the notes after them."], "results": {"r²SCAN": {"specific_resistance_fOhm_m2": 0.312, "conductance_per_fOhm_m2": 1.31, "perfect_crystal's_ballistic_conductance_per_fOhm_m2": 2.21, "percent_of_channels_reflected": 40.8, "program's_estimate_of_the_k_sum's_error_in_the_conductance_percent": 0.9}, "PBEsol": {"specific_resistance_fOhm_m2": 0.31, "conductance_per_fOhm_m2": 1.31, "perfect_crystal's_ballistic_conductance_per_fOhm_m2": 2.2, "percent_of_channels_reflected": 40.6, "program's_estimate_of_the_k_sum's_error_in_the_conductance_percent": 0.8}, "LAK": {"specific_resistance_fOhm_m2": 0.312, "conductance_per_fOhm_m2": 1.315, "perfect_crystal's_ballistic_conductance_per_fOhm_m2": 2.23, "percent_of_channels_reflected": 41.1, "program's_estimate_of_the_k_sum's_error_in_the_conductance_percent": 0.9}}, "clean_boundary's_specific_resistance_fOhm_m2": {"r²SCAN": 0.0737, "PBEsol": 0.0779, "LAK": 0.0672}, "added_resistance_fOhm_m2": {"r²SCAN": 0.238, "PBEsol": 0.232, "LAK": 0.245}, "added_as_percent_of_the_clean": {"r²SCAN": 323, "PBEsol": 297, "LAK": 365}, "agreement": "All 3 methods with a value have it raise the resistance, by 297% to 365%.", "in_r²SCAN": {"guest's_neighbours_within_1.25_times_its_shortest_bonds_A": {"Rh": [2.69, 2.69, 2.69, 2.69, 2.69, 2.69, 2.75, 2.75, 2.75, 2.75, 2.75, 2.75]}, "widening_over_the_clean_boundary_A": 0.1, "grains'_slide_from_the_start_A": 0.0, "largest_change_in_a_distance_under_3.5_A_from_the_start_A": 0.05, "guest's_Bader_charge_e": 0.05}, "notes_on_the_results": {"doubts": ["In r²SCAN and PBEsol and LAK this cell or the clean one lacks the second, refined self-consistent run, so their difference is less sure."]}}], "the_boundary": {"about": "In r²SCAN, for the clean boundary in the periodic bicrystal. A bond joins atoms within 3.24 Å. An atom is disturbed if its neighbours lie, as a root mean square, over a tenth of the shortest bond from their places in either grain. So small an energy is sensitive to the k-points. ", "lattice_constants_A": [3.801, 3.801, 3.801], "energy_J_m2": 0.133, "excess_volume_A3_per_A2": 0.0, "repeat's_area_A2": 6.3, "the_boundary's_plane_is": "a mirror", "disturbed_atoms_per_nm2": 16.0, "net_bonds_missing_per_nm2": 0.0, "shortest_distances_A": {"bicrystal": {"Rh–Rh": 2.68}, "bulk": {"Rh–Rh": 2.69}}}, "structure_at_5.33_guests_per_nm2": {"guest's_place_among_the_atoms_between_counted_from_0": 13, "repeat_in_the_plane_A": [[4.0312, 2.3274, 0.0], [-4.0312, 2.3274, 0.0]], "lower_crystal": {"fills_the_heights_below_A": 3.292, "vectors_A": [[1.3437, -2.3274, 0.0], [2.6874, 0.0, 0.0], [1.3437, -0.7758, 2.1943]], "atoms_A": [["Rh", 2.014, 1.166, 6.583]]}, "atoms_between_A": [["Rh", 0.671, 1.943, 4.395], ["Rh", 3.359, 1.941, 4.395], ["Rh", -2.018, 1.941, 4.395], ["Rh", -0.673, 1.166, 6.583], ["Rh", 2.015, 1.166, 6.583], ["Rh", 0.671, 3.494, 6.607], ["Rh", -0.672, 2.719, 8.78], ["Rh", 0.671, 0.39, 8.78], ["Rh", 2.014, 2.719, 8.78], ["Rh", -1.994, 1.955, 10.957], ["Rh", 3.336, 1.955, 10.957], ["Rh", 0.671, 1.916, 10.957], ["Rh", -0.673, 1.166, 13.211], ["Ag", 0.671, 3.494, 13.211], ["Rh", 2.015, 1.166, 13.212], ["Rh", -1.993, 1.955, 15.466], ["Rh", 0.671, 1.916, 15.466], ["Rh", 3.336, 1.955, 15.466], ["Rh", -0.672, 2.718, 17.643], ["Rh", 0.671, 0.39, 17.643], ["Rh", 2.014, 2.718, 17.642], ["Rh", 0.671, 3.494, 19.816], ["Rh", -0.673, 1.166, 19.84], ["Rh", 2.015, 1.166, 19.84], ["Rh", 0.671, 1.943, 22.028], ["Rh", -2.017, 1.941, 22.028], ["Rh", 3.359, 1.941, 22.028]], "upper_crystal": {"fills_the_heights_above_A": 23.131, "vectors_A": [[-1.3437, 2.3274, 0.0], [-2.6874, 0.0, 0.0], [-1.3437, 0.7758, 2.1943]], "atoms_A": [["Rh", 2.014, 1.166, 19.84]]}}, "run_times": ["r²SCAN relaxation between two leads, in our DFT code, 2 runs (15 to 45 atoms): 10 to 123 s each on 16 vCPUs (AMD EPYC, Intel Xeon 6975P-C).", "r²SCAN relaxation of a bicrystal and its third vector, in our DFT code, 2 runs (144 atoms): 47 to 196 s each on 32 vCPUs (AMD EPYC 9755, Intel Xeon).", "r²SCAN relaxation between two leads, in our DFT code, 2 runs (75 to 180 atoms): 80 to 515 s each on 32 vCPUs (AMD EPYC, Intel Xeon).", "r²SCAN transmission in our DFT code (276 atoms): 615 s on one H100.", "PBEsol transmission in our DFT code (276 atoms): 507 s on one H100.", "LAK transmission in our DFT code (276 atoms): 539 s on one H100.", "r²SCAN transmission in our DFT code, 2 runs (23 to 69 atoms): 173 to 1,290 s each on 16 vCPUs (AMD EPYC 9755, Intel Xeon 6975P-C).", "PBEsol transmission in our DFT code, 2 runs (23 to 69 atoms): 87 to 1,214 s each on 16 vCPUs (AMD EPYC, Intel Xeon 6975P-C).", "LAK transmission in our DFT code, 2 runs (23 to 69 atoms): 253 to 767 s each on 16 vCPUs (AMD EPYC, Intel Xeon 6975P-C).", "r²SCAN relaxation of a bicrystal and its third vector, in our DFT code, 4 runs (36 to 60 atoms): 12 to 93 s each on 16 vCPUs (AMD EPYC 9755, Intel Xeon 6975P-C).", "r²SCAN transmission in our DFT code (115 atoms): 1,665 s on 32 vCPUs (Intel Xeon).", "PBEsol transmission in our DFT code (115 atoms): 1,157 s on 32 vCPUs (AMD EPYC).", "LAK transmission in our DFT code (115 atoms): 1,019 s on 32 vCPUs (AMD EPYC)."]}